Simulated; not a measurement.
{"property": "hyperfine couplings of a paramagnetic defect, as ESR and ENDOR would see them", "host": "hexagonal La₂O₃", "formula": "La2O3", "defect": "Fe on a site of La", "symbol": "Fe_La", "charge": 1, "spin_S": "3", "method": "Every coupling is calculated by DFT, and not measured, in the plane-wave PAW program VASP 6.6.1 (a patched build), with the tensors as in Szász, Hornos, Marsman and Gali (Phys. Rev. B 88, 075202). Each is under its method's name: the screened hybrid HSE06; DD-PBE0, an unscreened hybrid with a share of 1/ε∞ = 0.225 of exact exchange (with ε∞ from r²SCAN in our DFT code); the meta-GGA r²SCAN; or the GGA PBEsol. With less exact exchange a trapped carrier tends to spread further. The cell has 120 sites, on r²SCAN's lattice from our DFT code, with the Γ point alone, a cutoff of 400 eV and the PAW files Fe_pv, La_GW and O. The starting structure and the spin came from an earlier search over sites, shapes and spins, in r²SCAN and HSE06 in our DFT code. HSE06 relaxed it at that spin, aiming at forces under 0.05 eV/Å. Each method was then made self-consistent at that one structure and spin, from HSE06's orbitals. The contact term includes VASP's perturbative term for the core's polarisation at Fe and O, which VASP finds with a GGA's potential in every method. It leaves out the frozen core's polarisation at La. No quadrupole coupling is given for La, as the field gradient there depends too much on the PAW file or on spin–orbit coupling. No zero-field splitting is given, since this method can't give one for spins on heavier atoms or on separate anions. The calculation is scalar-relativistic, with no spin–orbit coupling, and so has no g shift and no orbital term. It has no vibrations either. Nuclear spins, moments and abundances are from EasySpin's table, after Stone (IAEA INDC(NDS)-0658 and 0650).", "lab_check": "For transition-metal guests' own nuclei, the method missed its check against 28 measured couplings: HSE06's median error in a coupling's size was 39%, with 8 within 30%. DD-PBE0's was 39%, r²SCAN's 51% and PBEsol's 48%. Even the 16 d³ and d⁵ ions of V to Fe, which have little orbital moment, were all too small in size in HSE06, by 30 to 57%. The 5 d⁷ and d⁸ ions of Co, Ni and Cu, whose orbital term is left out, were all too large, by 15 to 216%. For nuclei other than transition-metal guests' own, the method passed its check against 73 measured couplings of 45 centres: HSE06's median error in a coupling's size was 7%, with 65 within 30%. DD-PBE0's was 7%, r²SCAN's 10% and PBEsol's 19%. HSE06's median error in 16 measured quadrupole couplings' sizes was 8%, and 58 of 71 centres had the point group of their source's model. Signs weren't checked, and many of the measured values were read from abstracts or from others' tables. Another 8 measured centres have no finished calculation.", "known_error": "In tests in HSE06 on a few centres, the largest coupling of the atom with the most spin changed by up to 7% in a cell twice as large (5 centres, in SiC, AlN, Si₃N₄ and HfO₂), by up to 3% with a higher cutoff and finer grids (9 centres), and by under 1% when relaxed further (10). In the first two of those tests, weaker couplings changed by up to 11% and 6%. All of those were at the Γ point. For five more centres in smaller cells of InGaZnO₄, In₂O₃ and ZnO, three of them at a mean-value point, the higher cutoff and finer grids changed none by over 4%. In narrower gaps the spin reaches further, and the errors are larger: for Se⁺ in Si, in PBEsol, 512 sites on a mesh changed the nearest Si's coupling by about 20%, and a weaker one by over a factor of two. Each PAW file was tested on a few small radicals or free ions, against all-electron X2C in PySCF in the same functional, with the coupling's operator by our own code. Each isotope below has VASP's error in a for the worst test with s-like spin, and for the worst with pure p or d spin, whose a comes from polarisation alone, where there was such a test. Those errors are percentages of the all-electron HSE06 value, and a positive one lies on the side away from zero. With p or d spin, much of r²SCAN's and PBEsol's difference from HSE06 in a is this error in the core's treatment, so b and the atoms' spins compare the functionals more fairly. The field gradients weren't tested in that way. Quadrupole couplings of B, Zn, Ga, Ge and In may be somewhat off. Searching 47 defects again, with three times the random moves, found a state that was over 0.1 eV lower at 5 of their 154 stable charges (3%), all in oxides.", "definitions": "Couplings are for H = S·A·I, with the state's whole spin S, and include the sign of the isotope's magnetic moment. The isotropic part a is the contact term. The axial part b is half of the dipolar principal value of largest size, so an axial tensor has a + 2b along its axis and a − b across it. At g = 2, 28.0 MHz splits a line by 1 mT. Vzz is the electric field gradient's principal value of largest size, and η is |Vxx − Vyy|/|Vzz|. In the methods other than HSE06, b and Vzz are from the principal values whose axes lie nearest to HSE06's. An atom's spin is the net spin, in electrons, of all the space that is nearer to it than to any other atom, so a vacancy's is shared among its neighbours. The parts by angular momentum are those within its PAW sphere, which misses much of a diffuse orbital and can take in some of a neighbour's. Places are in Å from the defect's middle. They and the axes are in the Cartesian frame of the primitive cell below. A small v is a vacancy.", "notes": ["Another state, with S = 2, was relaxed too, and in HSE06 lies 0.22 eV above this one.", "In PBEsol a level is partly filled, or a filled one lies above an empty one, so there the state isn't a gapped ground state at this spin.", "Spin lies in the d shell of Fe. Except in high-spin d⁵ and octahedral d³, the missing orbital term can change its couplings by up to a factor of three, or even their sign."], "structure_in_HSE06": {"in_words": "One Fe lies 0.72 Å from a 7-fold site of La, with 4 O at 1.90 to 1.92 Å.", "atoms_as_element_x_y_z_spin": ["Fe 0.00 0.00 0.00 4.19", "O -1.62 0.99 0.17 0.23", "O 1.62 0.99 0.17 0.23", "O 0.00 -1.90 0.12 0.18", "O 0.00 0.00 -1.92 0.19", "O 0.00 2.37 2.31 0.88", "La 2.00 1.15 -2.47 0.00", "La 0.00 -2.30 -2.47 0.00", "La -2.00 1.15 -2.47 0.00", "O 2.28 -1.28 2.36 0.00", "O -2.28 -1.28 2.36 0.00"]}, "spin_on_all_atoms_by_element": {"HSE06": {"Fe": 4.19, "La": 0.02, "O": 1.79}, "DD-PBE0": {"Fe": 4.16, "La": 0.02, "O": 1.81}, "r²SCAN": {"Fe": 4.06, "La": 0.03, "O": 1.91}, "PBEsol": {"Fe": 3.91, "La": 0.07, "O": 2.02}}, "isotopes": {"⁵⁷Fe": {"I": "1/2", "γ/2π_MHz/T": 1.379, "natural_abundance_percent": 2.119, "tests_on_radicals": {"with pure d spin": {"all_electron_a_in_HSE06_MHz": -40.0, "VASP's_error_percent": {"HSE06": -3, "r²SCAN": 23, "PBEsol": 2}}}}, "¹⁷O": {"I": "5/2", "γ/2π_MHz/T": -5.774, "Q_barn": -0.0256, "natural_abundance_percent": 0.038, "tests_on_radicals": {"with s-like spin": {"all_electron_a_in_HSE06_MHz": -275, "VASP's_error_percent": {"HSE06": 3, "r²SCAN": 15, "PBEsol": 6}}, "with pure p spin": {"all_electron_a_in_HSE06_MHz": -58.8, "VASP's_error_percent": {"HSE06": 5, "r²SCAN": 69, "PBEsol": 19}}, "VASP's_error_in_b_in_HSE06_percent": 2}}, "¹³⁹La": {"I": "7/2", "γ/2π_MHz/T": 6.061, "Q_barn": 0.2, "natural_abundance_percent": 99.91, "tests_on_radicals": {"with pure d spin": "none", "with s-like spin": {"all_electron_a_in_HSE06_MHz": 2920, "VASP's_error_percent": {"HSE06": -8, "r²SCAN": -11, "PBEsol": -17}}, "VASP's_error_in_b_in_HSE06_percent": -2}}}, "about_the_shells": "No symmetry was imposed on the runs. The approximate point group has those of the crystal's operations that keep the nearby atoms within 0.07 Å (0.2 Å in a flexible network, if its bonds match), and the main spins and their couplings within 15%, in HSE06 or on a mesh if one was run. Spins and tensors are averaged over it, since the supercell and its k-point often have less symmetry than the defect. Where they split like nuclei by more than that, the group found is too low. A shell is the nuclei of one element that lie about as far from the defect's middle and whose principal values match within about 5% of the largest, by symmetry or by chance. Its values are their mean, and its place, neighbours and axis are those of one of them. Only the defect's own atoms, those with the most spin and the most strongly coupled are given, and none that lies nearly as close to the defect's image in the next cell. The values are for one frozen structure, whose spin can be gathered on fewer atoms than ESR finds. A real centre that hops or tunnels between like distortions shows their average, and one on another of the host's sites may differ.", "approximate_point_group": "Cs", "shells": [{"nucleus": "⁵⁷Fe", "count": 1, "role": "the defect's own and the one with the most spin in HSE06", "place_Å": "0.00 0.00 0.00", "neighbours": "4 O at 1.90 to 1.92 Å", "spin_on_each_atom": {"HSE06": 4.186, "DD-PBE0": 4.163, "r²SCAN": 4.061, "PBEsol": 3.908}, "spin_in_its_sphere_in_HSE06": {"s": 0.017, "p": 0.056, "d": 4.035}, "isotropic_a_MHz": {"HSE06": -13.8, "DD-PBE0": -13.6, "r²SCAN": -9.95, "PBEsol": -9.61}, "core's_part_of_a_in_HSE06_MHz": -23.5, "axial_b_MHz": {"HSE06": -0.01, "DD-PBE0": -0.01, "r²SCAN": -0.01, "PBEsol": 0.05}, "principal_values_in_HSE06_MHz": [-13.9, -13.8, -13.8]}, {"nucleus": "¹⁷O", "count": 1, "place_Å": "0.00 2.37 2.31", "from_the_nearest_atom_with_the_most_spin_Å": 3.31, "neighbours": "5 La at 2.68 to 2.80 Å and 4 O at 2.97 to 3.02 Å", "spin_on_each_atom": {"HSE06": 0.879, "DD-PBE0": 0.87, "r²SCAN": 0.792, "PBEsol": 0.589}, "spin_in_its_sphere_in_HSE06": {"s": 0.012, "p": 0.689}, "isotropic_a_MHz": {"HSE06": -6.71, "DD-PBE0": -6.5, "r²SCAN": -14.6, "PBEsol": -3.58}, "core's_part_of_a_in_HSE06_MHz": 18.0, "axial_b_MHz": {"HSE06": -21.0, "DD-PBE0": -20.9, "r²SCAN": -19.3, "PBEsol": -13.9}, "principal_values_in_HSE06_MHz": [-48.8, 14.4, 14.3], "axis_of_b_in_HSE06": "0.00 0.61 0.79", "quadrupole_coupling_eQVzz/h_MHz": {"HSE06": -15.8, "DD-PBE0": -15.6, "r²SCAN": -14.1, "PBEsol": -9.62}, "η_in_HSE06": 0.01}, {"nucleus": "¹⁷O", "count": 1, "place_Å": "0.00 0.00 -1.92", "from_the_nearest_atom_with_the_most_spin_Å": 1.92, "neighbours": "1 Fe at 1.92 Å and 3 La at 2.37 Å", "spin_on_each_atom": {"HSE06": 0.188, "DD-PBE0": 0.192, "r²SCAN": 0.208, "PBEsol": 0.229}, "spin_in_its_sphere_in_HSE06": {"s": 0.008, "p": 0.155}, "isotropic_a_MHz": {"HSE06": -10.0, "DD-PBE0": -9.86, "r²SCAN": -11.8, "PBEsol": -8.64}, "core's_part_of_a_in_HSE06_MHz": 4.42, "axial_b_MHz": {"HSE06": -2.43, "DD-PBE0": -2.43, "r²SCAN": -2.43, "PBEsol": -2.12}, "principal_values_in_HSE06_MHz": [-14.9, -7.65, -7.51], "axis_of_b_in_HSE06": "0.00 0.00 1.00", "quadrupole_coupling_eQVzz/h_MHz": {"HSE06": -2.14, "DD-PBE0": -2.16, "r²SCAN": -2.17, "PBEsol": -2.17}, "η_in_HSE06": 0.02}, {"nucleus": "¹⁷O", "count": 2, "place_Å": "-1.62 0.99 0.17", "from_the_nearest_atom_with_the_most_spin_Å": 1.9, "neighbours": "1 Fe at 1.90 Å and 3 La at 2.49 to 2.67 Å", "spin_on_each_atom": {"HSE06": 0.228, "DD-PBE0": 0.234, "r²SCAN": 0.266, "PBEsol": 0.301}, "spin_in_its_sphere_in_HSE06": {"s": 0.007, "p": 0.185}, "isotropic_a_MHz": {"HSE06": -8.95, "DD-PBE0": -8.72, "r²SCAN": -11.3, "PBEsol": -6.83}, "core's_part_of_a_in_HSE06_MHz": 5.25, "axial_b_MHz": {"HSE06": 1.09, "DD-PBE0": 1.11, "r²SCAN": 1.26, "PBEsol": 1.25}, "principal_values_in_HSE06_MHz": [-10.3, -9.78, -6.77], "axis_of_b_in_HSE06": "0.30 0.79 -0.54", "quadrupole_coupling_eQVzz/h_MHz": {"HSE06": -1.53, "DD-PBE0": -1.53, "r²SCAN": -1.51, "PBEsol": -1.49}, "η_in_HSE06": 1.0}, {"nucleus": "¹⁷O", "count": 1, "place_Å": "0.00 -1.90 0.12", "from_the_nearest_atom_with_the_most_spin_Å": 1.91, "neighbours": "1 Fe at 1.91 Å and 3 La at 2.50 to 2.62 Å", "spin_on_each_atom": {"HSE06": 0.183, "DD-PBE0": 0.187, "r²SCAN": 0.207, "PBEsol": 0.233}, "spin_in_its_sphere_in_HSE06": {"s": 0.006, "p": 0.144}, "isotropic_a_MHz": {"HSE06": -7.82, "DD-PBE0": -7.63, "r²SCAN": -9.66, "PBEsol": -5.95}, "core's_part_of_a_in_HSE06_MHz": 4.12, "axial_b_MHz": {"HSE06": -0.98, "DD-PBE0": -0.97, "r²SCAN": -0.97, "PBEsol": -0.78}, "principal_values_in_HSE06_MHz": [-9.78, -6.85, -6.83], "axis_of_b_in_HSE06": "0.00 0.97 -0.25", "quadrupole_coupling_eQVzz/h_MHz": {"HSE06": -1.67, "DD-PBE0": -1.67, "r²SCAN": -1.63, "PBEsol": -1.56}, "η_in_HSE06": 0.51}, {"nucleus": "¹³⁹La", "count": 1, "place_Å": "0.00 4.63 3.76", "from_the_nearest_atom_with_the_most_spin_Å": 5.97, "neighbours": "7 O at 2.31 to 2.68 Å", "spin_on_each_atom": {"HSE06": 0.012, "DD-PBE0": 0.012, "r²SCAN": 0.011, "PBEsol": 0.011}, "spin_in_its_sphere_in_HSE06": {"s": 0.001, "p": 0.01, "d": -0.002, "f": 0.003}, "isotropic_a_MHz": {"HSE06": -0.41, "DD-PBE0": -0.9, "r²SCAN": 0.28, "PBEsol": -3.3}, "axial_b_MHz": {"HSE06": 4.42, "DD-PBE0": 4.45, "r²SCAN": 4.7, "PBEsol": 3.91}, "principal_values_in_HSE06_MHz": [8.43, -4.83, -4.82], "axis_of_b_in_HSE06": "0.00 0.84 0.54"}, {"nucleus": "¹³⁹La", "count": 1, "place_Å": "0.00 -2.30 -2.47", "from_the_nearest_atom_with_the_most_spin_Å": 3.38, "neighbours": "7 O at 2.33 to 2.71 Å", "spin_on_each_atom": {"HSE06": 0.0, "DD-PBE0": 0.0, "r²SCAN": 0.001, "PBEsol": 0.005}, "spin_in_its_sphere_in_HSE06": {"p": 0.001, "d": -0.002}, "isotropic_a_MHz": {"HSE06": 4.5, "DD-PBE0": 4.73, "r²SCAN": 5.24, "PBEsol": 7.26}, "axial_b_MHz": {"HSE06": 0.57, "DD-PBE0": 0.58, "r²SCAN": 0.65, "PBEsol": 0.86}, "principal_values_in_HSE06_MHz": [5.63, 3.99, 3.87], "axis_of_b_in_HSE06": "0.00 0.77 0.64"}, {"nucleus": "¹³⁹La", "count": 2, "place_Å": "-2.00 1.15 -2.47", "from_the_nearest_atom_with_the_most_spin_Å": 3.38, "neighbours": "7 O at 2.32 to 2.73 Å", "spin_on_each_atom": {"HSE06": 0.0, "DD-PBE0": 0.0, "r²SCAN": 0.002, "PBEsol": 0.006}, "spin_in_its_sphere_in_HSE06": {"p": 0.001, "d": -0.002}, "isotropic_a_MHz": {"HSE06": 4.25, "DD-PBE0": 4.47, "r²SCAN": 4.81, "PBEsol": 5.47}, "axial_b_MHz": {"HSE06": 0.63, "DD-PBE0": 0.66, "r²SCAN": 0.79, "PBEsol": 1.13}, "principal_values_in_HSE06_MHz": [5.51, 3.64, 3.59], "axis_of_b_in_HSE06": "0.64 -0.34 0.69"}], "agreement_between_methods": {"about": "Each is against HSE06. The overlap is 1 − Σ|s − s′|/Σ(|s| + |s′|) over all atoms, and is 1 where their spins are the same. The counts and the mean are over the shells above that have a principal value of 5 MHz or more in HSE06, and the mean is of the changes' sizes, in the principal value whose axis lies nearest to that of HSE06's largest. DD-PBE0 has nearly HSE06's share of exact exchange in this host, so their agreement is little test.", "DD-PBE0": {"overlap_of_the_atoms'_spins": 0.99, "shells_with_the_same_sign_of_a": "8 of 8", "same_strongest_shell": true, "mean_change_in_the_largest_principal_value_percent": 3}, "r²SCAN": {"overlap_of_the_atoms'_spins": 0.96, "shells_with_the_same_sign_of_a": "7 of 8", "same_strongest_shell": true, "mean_change_in_the_largest_principal_value_percent": 18}, "PBEsol": {"overlap_of_the_atoms'_spins": 0.91, "shells_with_the_same_sign_of_a": "8 of 8", "same_strongest_shell": true, "mean_change_in_the_largest_principal_value_percent": 33}}, "host_crystal": {"space_group": "P-3m1", "primitive_cell_Å": ["3.9352 0.0000 0.0000", "-1.9676 3.4080 0.0000", "0.0000 0.0000 6.1270"], "supercell_matrix": [[2, 4, 0], [2, -2, 0], [-1, -2, -2]], "nearest_image_Å": 13.6}, "run_times": ["a rough start in PBEsol or PBEsol+U, an HSE06 relaxation, and the couplings in HSE06 and then in the three other methods, in VASP (120 atoms): 7,043 s on 16 vCPUs (AMD EPYC).", "a rough start in PBEsol or PBEsol+U and an HSE06 relaxation of the other state, in VASP (120 atoms): 5,888 s on 16 vCPUs (Intel Xeon)."]}